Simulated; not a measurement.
{"formula": "SrAl2SiO3N2", "space_group": "P2_12_12_1", "property": "band gap", "method": {"name": "HSE06, without phonons or spin–orbit coupling, but for the values that name the coupling", "program": "dft"}, "structure": {"cell": {"a": 4.934, "b": 8.066, "c": 11.311}, "sites": [["Sr", "4a", 0.0155, 0.0429, 0.164], ["Al", "4a", 0.0032, 0.1632, 0.8382], ["Al", "4a", 0.0143, 0.4715, 0.0427], ["Si", "4a", 0.0031, 0.2979, 0.5747], ["O", "4a", 0.0452, 0.3466, 0.9169], ["O", "4a", 0.1276, 0.2084, 0.6955], ["O", "4a", 0.1517, 0.3689, 0.1679], ["N", "4a", 0.169, 0.9804, 0.9044], ["N", "4a", 0.21, 0.6565, 0.9922]], "relaxed_in": "r²SCAN", "starting_structure": "a calculated one from the Materials Project"}, "values": {"band_gap_eV": 5.29, "gap_type": "direct", "valence_top_at": "Γ", "conduction_bottom_at": "Γ", "least_direct_gap_eV": 5.29, "band_gap_with_spin_orbit_eV": 5.29}, "ground_state": {"method": "r²SCAN", "program": "dft", "energy_above_hull_meV_per_atom": 3, "band_gap_eV": 4.46, "magnetic_order": "none"}, "notes_on_the_results": {"notes": ["Spin–orbit coupling doesn't change the gap in r²SCAN on this structure, and so is taken not to change HSE06's."], "on_the_method": {"known_error": "In our tests on crystals other than halides to which it gave 4 to 6 eV, HSE06 missed 14 measured band gaps by 0.4 eV on average, nearly always too narrow, and 28 edges of absorption by as much, either way."}}, "run_times": {"this_property": ["HSE06 single point (36 atoms, 18 k-points): 28 s on 16 vCPUs (AMD EPYC).", "r²SCAN+SOC single point with band energies (36 atoms, 24 k-points, with a search for the band edges over many further k-points): 2.0 min on 16 vCPUs (AMD EPYC).", "Together these used 39 vCPU-minutes.", "Of these, the runs added for a study of the band edges with spin–orbit coupling (methods run: r²SCAN+SOC) used 31 vCPU-minutes.", "A calculation may also rest on runs that weren't added for it."]}}